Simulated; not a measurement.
{"formula": "NaAlO2", "space_group": "R-3m", "property": "band gap", "method": {"name": "HSE06, without phonons or spin–orbit coupling, but for the values that name the coupling", "program": "dft"}, "notes": ["The remaining notes are on the crystal's structure and ground state.", "The measured crystal that matches it was made under high pressure, and may be only metastable at normal pressure.", "A real form can lie above another if it is made at high pressure or temperature. DFT can also misrank two forms, as r²SCAN puts rutile above anatase, and hcp Co above bcc."], "values": {"band_gap_eV": 6.86, "gap_type": "direct", "valence_top_at": "Γ", "conduction_bottom_at": "Γ", "least_direct_gap_eV": 6.86, "band_gap_with_spin_orbit_eV": 6.86}, "structure": {"cell": {"a": 2.865, "c": 15.842}, "sites": [["Na", "3a", 0, 0, 0], ["Al", "3b", 0, 0, 0.5], ["O", "6c", 0, 0, 0.2298]], "relaxed_in": "r²SCAN", "starting_structure": "a measured one from the Crystallography Open Database"}, "ground_state": {"method": "r²SCAN", "program": "dft", "energy_above_hull_meV_per_atom": 29, "band_gap_eV": 5.9, "magnetic_order": "none"}, "notes_on_the_results": {"notes": ["Spin–orbit coupling doesn't change the gap in r²SCAN on this structure, and so is taken not to change HSE06's.", "The remaining notes are on the crystal's structure and ground state.", "The crystal lies 29 meV per atom above another structure of this formula, one from the Materials Project in space group Pna2_1."], "on_the_method": {"known_error": "In our tests on 19 crystals other than halides to which it gave over 6 eV, HSE06 missed the measured gap, mostly an edge of absorption, by 0.65 eV on average, and was usually too narrow."}}, "run_times": {"this_property": ["HSE06 single point with band energies (4 atoms, 196 k-points, bands at 1 k-point): 5 s on 16 vCPUs (AMD EPYC).", "r²SCAN+SOC single point with band energies (4 atoms, 256 k-points, with a search for the band edges over many further k-points): 6 s on 4 vCPUs (AMD EPYC).", "Together these used 1.7 vCPU-minutes.", "Of these, the runs added for a study of the band edges with spin–orbit coupling (methods run: r²SCAN+SOC) used 24 vCPU-seconds.", "A calculation may also rest on runs that weren't added for it."]}}